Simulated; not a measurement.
{"material": "amorphous SiO₂/largely crystalline HfO₂ with an oxide layer of Sn, at 3.6×10¹⁴ cations/cm²", "family": "thinner and thicker dipole layers between amorphous silica and largely crystalline hafnia", "design": {"dopant": "Sn", "codopant": null, "share": 50, "cations": 4}, "added_cations_1e14_per_cm2": {"Sn": 3.63}, "method": "Learned potentials made this structure. NEP89 quenched the two films, and PET-MAD relaxed them, and then, with every mass set to 25 u, melted the middle of the stack at 5000 K, held it at 3200 K for 4.5 ps, cooled it to 1400 K in 9 ps and then to 100 K, and relaxed it. r²SCAN at 500 eV (PAW, Γ point, dipole correction) then relaxed it for up to 12 steps, towards 0.12 eV/Å. Atoms tagged 0 stayed where the potentials put them, and those tagged 2 moved as one body. The undoped stacks' and crystalline oxides' values were calculated beforehand in the DFT code, with the same PAW files. A threshold shift is the vacuum step of a blank, which is the same stack with a layer of HfO₂, less this stack's. The blank's layer has as many cations as this one. What HSE06 adds to the blank is taken from a blank with eight. No cell was tested for whether bonds still join the silica to the hafnia.", "check_against_measurements": "At this dose the method failed its check. With La, Al and Y, mean shifts from the blank were 0.165 V off, where predicting no shift gives 0.166, though the three came out in the measured order. From the stack with no layer, which wasn't the check's zero, they were 0.05 V off. The measured values were interpolated or scaled from other doses, and the other elements and quantities are unchecked at this one. No measured shift was compared for Sn.", "limits": "There is no silicon channel, gate metal or fixed charge, and the layer was put at the interface by hand. The potentials have no explicit long-range electrostatics. PET-MAD's energies favour large dipoles more than r²SCAN's do, so it probably exaggerates differences between layers. The slab's free faces can set its gap. The melt's height is fixed by an assumed volume for each oxide, which the added thickness mostly repeats.", "note": "This is one small glass. Its step scatters from glass to glass by 0.6 to 1.2 V, depending on the layer, so only the mean of many is a prediction. A state's shares are as the DFT code divides it among the atoms, and another division would give other shares.", "zero_of_the_shifts": "The blank only adds HfO₂ to HfO₂, which should shift nothing, yet its vacuum step lies 0.21 ± 0.05 V from that of the stack with no layer, for an unknown cause. So the zero of these shifts is unsure by about that much, and those from the blank were mostly more negative than the measured ones. This layer's mean shift is negative from the blank and positive from the stack with no layer, so the calculation doesn't show which way it moves a threshold.", "threshold_shift_of_all_cells_V": {"mean": -0.082, "standard_error": 0.066, "cells": 118, "mean_from_the_stack_with_no_layer": 0.111}, "r2SCAN": {"vacuum_step_hafnia_less_silica_eV": -1.006, "slab_gap_eV": 1.253, "highest_filled_state_shares": {"O": 0.96, "Si": 0.0, "Hf": 0.04, "Sn": 0.0}, "lowest_empty_state_shares": {"O": 0.55, "Si": 0.03, "Hf": 0.03, "Sn": 0.39}, "threshold_shift_V": -0.869, "largest_force_left_eV_per_angstrom": 0.592, "dopants": {"Sn": {"effective_coordination_number": 4.46, "oxygen_bond_angstrom": 2.017, "share_of_its_oxygens_on_Si": 0.53, "share_of_its_oxygens_on_Hf": 0.53}}, "Si_O_Si_bridges": 37, "oxygens_on_one_Si": 22, "O_O_bonds": 0}, "structure_from_the_learned_potentials": {"cell_angstrom": [10.5, 10.5, 28.0], "elements": "O Si Si Si O O O Si O O O Si Si O Si O Si Si Si O Si O O Si O O O Si Si O O O O O Si O O Si O O Si O O O O Si O O Si O O O O Si O Si O O O Si Si O O Si O O O O O O O O Hf O O Hf O O O O Hf O O Hf Hf O Hf O O O Hf O Hf O O O O O Hf O Hf O O O Hf O O Hf O O Hf Hf O O Hf O O O O Hf Hf O O O O Hf O Hf O O Hf O O O Hf O O O Hf O Hf O O Hf O O O O Sn O O Sn O Sn Sn O", "tags": "111000111110010001101110010110011100010110000011001010110000011100100001212122111212211222111112212121112212111121222211221111222212112222221121111111111111", "positions_angstrom": [[1.327, 3.17, 14.409], [4.072, 3.784, 11.435], [6.409, 7.337, 9.212], [1.159, 3.825, 6.023], [6.919, 7.622, 6.039], [6.469, 1.469, 6.26], [8.046, 4.67, 11.945], [8.127, 3.05, 12.165], [7.482, 2.24, 10.87], [5.762, 0.471, 9.94], [5.398, 8.318, 10.02], [8.874, 3.632, 6.348], [10.361, 4.846, 8.524], [4.51, 10.058, 18.109], [3.841, 4.795, 5.827], [1.033, 4.197, 7.61], [7.846, 0.888, 6.937], [7.348, 0.801, 10.115], [4.684, 9.793, 9.978], [4.77, 3.497, 5.428], [6.695, 5.476, 11.585], [9.972, 1.268, 9.918], [8.692, 8.221, 12.806], [8.081, 8.376, 6.922], [1.217, 0.791, 8.26], [6.234, 6.572, 12.629], [1.856, 8.238, 7.44], [3.02, 6.351, 16.515], [0.459, 0.025, 9.477], [8.982, 2.022, 6.642], [10.392, 9.069, 8.892], [5.569, 4.354, 11.545], [4.214, 2.214, 11.746], [5.712, 7.752, 14.883], [2.26, 1.358, 7.157], [3.602, 4.779, 7.426], [3.718, 9.927, 8.65], [7.842, 9.578, 12.578], [2.317, 4.683, 5.234], [8.08, 10.179, 11.054], [3.927, 0.931, 14.947], [7.567, 8.204, 8.482], [1.594, 2.268, 6.008], [10.159, 4.002, 5.397], [4.715, 6.122, 5.505], [6.066, 3.047, 6.311], [3.025, 4.543, 12.391], [3.829, 9.888, 11.338], [0.318, 7.854, 7.916], [0.245, 6.421, 8.69], [1.334, 10.177, 10.807], [8.157, 9.908, 6.381], [0.07, 5.464, 15.351], [4.162, 3.597, 8.368], [10.304, 4.009, 9.891], [6.512, 6.433, 15.462], [7.372, 3.883, 5.786], [3.384, 2.216, 7.969], [7.768, 0.681, 8.523], [3.17, 9.232, 7.274], [5.41, 7.195, 6.515], [3.79, 4.025, 9.841], [6.997, 6.204, 10.157], [0.033, 2.606, 10.704], [5.585, 6.609, 8.03], [2.811, 0.039, 6.38], [1.59, 2.435, 11.024], [9.612, 7.793, 6.795], [8.996, 4.578, 7.671], [4.389, 8.449, 6.583], [5.712, 3.369, 7.883], [7.938, 6.126, 14.85], [4.106, 10.48, 22.337], [5.316, 1.803, 14.828], [5.579, 10.481, 20.952], [0.137, 5.29, 17.345], [2.814, 8.737, 22.709], [8.099, 6.979, 20.758], [6.937, 2.949, 16.566], [6.966, 8.66, 19.066], [1.7, 5.016, 13.801], [8.102, 3.48, 20.759], [6.985, 10.388, 16.641], [4.107, 3.48, 22.34], [6.691, 5.233, 21.244], [1.573, 8.901, 19.045], [9.555, 7.024, 14.218], [5.574, 6.981, 20.95], [0.008, 1.73, 22.76], [0.007, 8.732, 22.762], [0.967, 1.936, 15.871], [8.732, 4.769, 17.99], [7.117, 3.532, 18.448], [7.102, 1.644, 19.13], [1.451, 5.05, 19.098], [2.853, 10.481, 20.751], [5.254, 8.729, 22.765], [2.008, 1.77, 19.101], [9.359, 3.48, 22.34], [0.569, 6.489, 12.92], [1.44, 5.235, 21.238], [5.588, 5.134, 15.541], [1.527, 10.468, 16.819], [9.524, 1.673, 15.785], [1.444, 1.732, 21.237], [0.323, 6.984, 20.947], [9.581, 9.929, 18.075], [6.694, 1.73, 21.245], [6.567, 5.325, 19.174], [8.207, 0.083, 13.779], [7.677, 1.421, 15.113], [7.871, 6.779, 18.598], [5.579, 3.481, 20.953], [2.879, 6.098, 14.923], [1.443, 8.733, 21.235], [0.328, 10.482, 20.946], [0.005, 5.232, 22.763], [5.252, 5.232, 22.766], [3.256, 1.925, 16.134], [2.705, 3.608, 18.585], [9.356, 6.981, 22.34], [8.105, 10.474, 20.759], [3.23, 7.538, 12.637], [2.761, 0.79, 13.793], [1.562, 6.846, 17.07], [5.364, 8.947, 16.711], [2.851, 3.483, 20.756], [9.361, 10.478, 22.339], [8.065, 5.233, 22.713], [8.068, 1.733, 22.714], [2.675, 10.453, 18.545], [2.811, 5.237, 22.709], [4.059, 7.454, 17.002], [4.907, 3.258, 18.194], [6.692, 8.731, 21.243], [2.847, 6.99, 20.754], [0.326, 3.483, 20.947], [2.815, 1.734, 22.708], [4.104, 6.983, 22.338], [5.255, 1.73, 22.766], [0.394, 8.721, 17.273], [3.338, 4.805, 17.02], [8.065, 8.73, 22.716], [4.947, 3.385, 16.191], [1.023, 3.37, 17.237], [10.267, 8.391, 15.393], [4.338, 9.912, 15.291], [9.719, 7.116, 17.993], [2.7, 0.985, 11.784], [7.572, 2.714, 13.614], [9.725, 2.735, 12.09], [5.026, 8.049, 13.019], [6.212, 9.501, 12.638], [1.456, 8.485, 12.74], [7.79, 10.4, 18.507], [6.801, 7.169, 16.933]]}, "structure_after_r2SCAN": {"cell_angstrom": [10.5, 10.5, 28.0], "elements": "O Si Si Si O O O Si O O O Si Si O Si O Si Si Si O Si O O Si O O O Si Si O O O O O Si O O Si O O Si O O O O Si O O Si O O O O Si O Si O O O Si Si O O Si O O O O O O O O Hf O O Hf O O O O Hf O O Hf Hf O Hf O O O Hf O Hf O O O O O Hf O Hf O O O Hf O O Hf O O Hf Hf O O Hf O O O O Hf Hf O O O O Hf O Hf O O Hf O O O Hf O O O Hf O Hf O O Hf O O O O Sn O O Sn O Sn Sn O", "tags": "111000111110010001101110010110011100010110000011001010110000011100100001212122111212211222111112212121112212111121222211221111222212112222221121111111111111", "positions_angstrom": [[1.406, 3.135, 14.103], [4.066, 3.785, 11.41], [6.387, 7.373, 9.2], [1.159, 3.825, 6.023], [6.919, 7.622, 6.039], [6.469, 1.469, 6.26], [7.914, 4.81, 12.009], [8.024, 3.162, 12.08], [7.495, 2.393, 10.71], [5.709, 0.603, 9.928], [5.395, 8.402, 9.968], [8.874, 3.632, 6.348], [10.361, 4.846, 8.524], [4.322, 10.044, 17.761], [3.841, 4.795, 5.827], [1.033, 4.197, 7.61], [7.846, 0.888, 6.937], [7.301, 0.918, 10.057], [4.703, 9.864, 9.941], [4.77, 3.497, 5.428], [6.504, 5.558, 11.588], [9.969, 1.262, 9.932], [9.065, 8.375, 12.42], [8.081, 8.376, 6.922], [1.217, 0.791, 8.26], [5.678, 6.61, 12.442], [1.856, 8.238, 7.44], [2.886, 6.29, 16.248], [0.415, 0.017, 9.472], [8.982, 2.022, 6.642], [10.392, 9.069, 8.892], [5.592, 4.251, 11.526], [4.117, 2.251, 11.892], [5.403, 7.707, 14.696], [2.26, 1.358, 7.157], [3.602, 4.779, 7.426], [3.718, 9.927, 8.65], [7.899, 9.594, 12.43], [2.317, 4.683, 5.234], [8.046, 10.308, 10.976], [3.762, 0.817, 14.875], [7.567, 8.204, 8.482], [1.594, 2.268, 6.008], [10.159, 4.002, 5.397], [4.715, 6.122, 5.505], [6.066, 3.047, 6.311], [3.006, 4.702, 12.181], [3.857, 9.959, 11.337], [0.318, 7.854, 7.916], [0.245, 6.421, 8.69], [1.128, 10.048, 10.988], [8.157, 9.908, 6.381], [-0.091, 5.341, 14.954], [4.162, 3.597, 8.368], [10.329, 4.017, 9.893], [6.254, 6.388, 15.12], [7.372, 3.883, 5.786], [3.384, 2.216, 7.969], [7.768, 0.681, 8.523], [3.17, 9.232, 7.274], [5.41, 7.195, 6.515], [3.775, 3.975, 9.838], [6.944, 6.267, 10.196], [-0.018, 2.619, 10.706], [5.585, 6.609, 8.03], [2.811, 0.039, 6.38], [1.532, 2.35, 11.031], [9.612, 7.793, 6.795], [8.996, 4.578, 7.671], [4.389, 8.449, 6.583], [5.712, 3.369, 7.883], [7.666, 6.309, 14.395], [3.885, 10.379, 21.957], [5.076, 1.74, 14.594], [5.358, 10.38, 20.572], [0.012, 5.166, 17.079], [2.593, 8.636, 22.33], [7.878, 6.878, 20.378], [6.804, 2.912, 16.279], [6.743, 8.571, 18.616], [1.621, 4.992, 13.53], [7.881, 3.379, 20.379], [6.853, 10.325, 16.333], [3.886, 3.379, 21.96], [6.47, 5.132, 20.864], [1.362, 8.805, 18.592], [9.47, 6.791, 13.986], [5.353, 6.88, 20.57], [-0.214, 1.629, 22.38], [-0.214, 8.63, 22.383], [0.9, 1.848, 15.518], [8.645, 4.684, 17.771], [6.991, 3.447, 18.18], [6.925, 1.533, 18.758], [1.26, 4.94, 18.72], [2.632, 10.38, 20.372], [5.033, 8.628, 22.385], [1.758, 1.683, 18.726], [9.137, 3.379, 21.96], [0.414, 6.468, 12.536], [1.219, 5.134, 20.858], [5.449, 5.025, 15.14], [1.363, 10.382, 16.432], [9.441, 1.687, 15.543], [1.223, 1.631, 20.857], [0.102, 6.882, 20.567], [9.422, 9.781, 17.625], [6.473, 1.629, 20.865], [6.394, 5.251, 18.784], [8.276, -0.009, 13.687], [7.601, 1.369, 14.948], [7.73, 6.677, 18.236], [5.357, 3.38, 20.573], [2.769, 6.085, 14.642], [1.222, 8.632, 20.856], [0.106, 10.381, 20.567], [-0.216, 5.131, 22.383], [5.031, 5.131, 22.386], [3.118, 1.779, 16.084], [2.57, 3.481, 18.245], [9.135, 6.88, 21.96], [7.884, 10.373, 20.38], [2.724, 8.092, 12.785], [2.459, 0.683, 13.814], [1.384, 6.73, 16.732], [5.267, 8.821, 16.554], [2.63, 3.382, 20.376], [9.14, 10.377, 21.959], [7.844, 5.132, 22.334], [7.846, 1.632, 22.335], [2.486, 10.396, 18.205], [2.59, 5.136, 22.329], [3.869, 7.401, 16.814], [4.749, 3.168, 17.904], [6.471, 8.63, 20.863], [2.626, 6.889, 20.374], [0.105, 3.382, 20.568], [2.594, 1.632, 22.329], [3.882, 6.881, 21.958], [5.034, 1.629, 22.386], [0.31, 8.634, 16.86], [3.215, 4.739, 16.706], [7.844, 8.629, 22.336], [4.81, 3.329, 15.92], [0.912, 3.31, 16.843], [10.653, 8.362, 14.617], [4.256, 9.786, 14.978], [9.446, 7.05, 17.245], [2.66, 0.994, 11.852], [7.421, 2.645, 13.443], [9.642, 2.854, 12.061], [4.698, 8.281, 12.938], [6.314, 9.295, 12.54], [0.81, 8.47, 12.556], [7.682, 10.307, 18.197], [6.596, 7.001, 16.615]]}, "run_times": ["melt and quench of 2 cells with the learned potential PET-MAD, 64 runs (156 atoms): 2,024 to 5,084 s each on 4 vCPUs (AMD EPYC, Intel Xeon).", "r²SCAN relaxation, 128 runs (156 atoms): 91 to 918 s each on 16 vCPUs (AMD EPYC, Intel Xeon).", "HSE06 single point, 4 runs (156 atoms): 401 to 711 s each on 16 vCPUs (AMD EPYC, Intel Xeon)."]}